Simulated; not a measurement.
{"material": "amorphous Al₇₈Si₂₂ oxide", "nominal_atomic_percent": {"Al": 29.89, "O": 61.69, "Si": 8.43}, "how_its_cells_were_made": "The learned potential PET-MAD-S 1.6 cooled 6 melts of about 100 atoms (starting temperature 3600 to 4400 K) at 79 to 97 K/ps, with its pressure corrected to DFT's, to 45% of their starting temperature, and then to 300 K in a few ps. VASP, in r²SCAN+rVV10 without spin, then relaxed each glass's atoms and volume at 0 K. Springs kept the hot anions from pairing. So fast a quench leaves more disorder than a real glass has, and the composition may really crystallise or unmix.", "cell": "Number 4 of 6. One cell's values scatter about the glass's.", "atoms_in_the_cell": {"Al": 30, "O": 63, "Si": 9}, "structure": {"method": "A learned potential's quench, last relaxed in r²SCAN+rVV10 by our DFT code.", "cubic_cell_side_angstrom": 10.38, "positions_angstrom": {"Al": [[6.23, 2.3, 5.11], [0.1, 7.89, 1.82], [6.44, 7.44, 4.14], [9.2, 5.34, 9.91], [4.16, 8.45, 7.71], [3.4, 0.85, 5.95], [5.69, 4.78, 3.63], [1.29, 9.71, 7.33], [8.56, 0.07, 7.83], [3.2, 6.64, 2.59], [6.69, 4.32, 0.06], [0.45, 5.34, 2.76], [2.96, 5.28, 7.39], [8.29, 6.32, 7.02], [7.8, 2.68, 2.77], [5.53, 1.86, 0.59], [10.09, 0.67, 2.25], [6.89, 10.09, 3.21], [3.32, 0.36, 8.81], [2.26, 7.68, 9.7], [10.35, 4.81, 5.96], [1.22, 9.74, 4.25], [9.41, 8.33, 9.37], [0.56, 3.15, 1.49], [0.11, 1.28, 9.38], [7.7, 7.11, 1.67], [8.21, 3.2, 7.76], [3.32, 3.37, 3.4], [5.11, 2.91, 7.86], [8.35, 5.65, 3.92]], "O": [[1.08, 8.59, 5.59], [1.6, 7.88, 7.88], [1.54, 0.39, 8.85], [5.67, 2.92, 9.51], [4.99, 3.3, 4.33], [9.98, 5.06, 4.26], [5.18, 5.26, 0.1], [5.43, 6.02, 4.98], [5.22, 0.84, 5.64], [2.69, 2.31, 4.82], [9.26, 6.75, 2.59], [3.98, 5.08, 2.93], [5.22, 0.05, 2.85], [2.99, 10.07, 4.37], [6.6, 3.11, 1.49], [6.6, 6.14, 7.48], [6.9, 8.37, 2.63], [6.64, 2.8, 6.86], [2.97, 9.88, 1.83], [3.93, 1.63, 7.65], [3.06, 6.14, 8.98], [3.83, 1.1, 10.36], [2.25, 3.78, 7.99], [3.84, 2.23, 2.09], [2.59, 4.27, 0.19], [6.36, 9.09, 4.82], [6.67, 0.53, 0.51], [3.54, 8.9, 9.32], [9.98, 9.4, 7.86], [7.83, 6.78, 5.18], [0.39, 0.99, 4.05], [9.66, 0.47, 0.32], [8.83, 6.81, 8.74], [6.75, 6.05, 2.92], [7.2, 1.44, 3.91], [5.71, 9.14, 7.4], [8.36, 0.04, 2.24], [7.73, 5.76, 0.54], [9.96, 6.63, 6.43], [8.8, 4.55, 6.82], [3.18, 6.85, 0.83], [8.02, 9.62, 9.26], [7.46, 4.0, 3.96], [10.23, 4.78, 1.17], [1.37, 1.45, 1.55], [1.77, 5.78, 6.15], [4.14, 7.93, 3.31], [1.43, 6.82, 2.72], [1.59, 3.87, 2.84], [8.7, 8.43, 0.75], [9.47, 2.42, 2.23], [0.41, 9.37, 2.71], [0.64, 7.95, 0.04], [9.19, 1.7, 8.17], [1.45, 0.76, 6.22], [0.39, 5.21, 9.06], [3.17, 9.76, 7.06], [0.64, 2.81, 10.0], [7.65, 0.24, 6.42], [4.56, 4.5, 7.07], [8.11, 3.96, 9.34], [4.08, 6.9, 6.9], [0.33, 3.12, 5.88]], "Si": [[3.65, 5.5, 0.01], [6.21, 9.98, 6.15], [8.11, 10.12, 0.53], [1.1, 1.97, 5.18], [1.46, 4.07, 9.35], [1.03, 7.24, 6.49], [3.94, 9.54, 3.1], [2.95, 1.07, 1.38], [5.34, 5.9, 6.58]]}}, "density": {"method": "The volume that VASP's r²SCAN+rVV10 gave after the learned potential's quench.", "known_error": "It was 4% from the measured density (root mean square) in 45 oxide glasses and dense films.", "g_per_cm3": 3.07}, "thermal_conductivity": {"method": "Calculated by the harmonic theory of Allen and Feldman, in r²SCAN+rVV10 without spin, by our plane-wave PAW DFT code. That relaxed the cell's atoms again at its volume, to 0.003 eV/Å, and found its force constants by perturbation theory, at 500 eV and Γ. They were interpolated to 4×4×4 wavevectors, with the long-ranged forces of the Born charges. A mode's diffusivity sums its couplings to the others by the heat flux, and we gave that sum's delta function a Gaussian's standard deviation of 1.5 meV, which is four spacings of the lower half of the modes. The modes have Bose–Einstein statistics, and the structure is frozen at every temperature. Anharmonicity, the long free paths of sound waves, any electrons' heat and a film's interfaces are left out.", "known_error": "It usually reads low, and it failed its check on films. For about 55 bulk oxide glasses at room temperature, it gave a median 0.8 of the measured value, and 0.65 to 1.1 for eight in ten. About a quarter of those were measured as diffusivities, which we multiplied by our own heat capacities. For 19 oxide and nitride films the median was 0.8 too, but that range was 0.5 to 1.6, and it predicted the changes between one laboratory's films no better than assuming none. In–Zn and In–Ga–Zn oxides read 0.45 to 0.75, and no oxide of Hf or Zr could be checked. Other temperatures are nearly unchecked, and the cold values can be much lower still, as Si₃N₄'s was at 100 K.", "at_300_k_w_per_m_k": 1.39, "along_x_y_and_z_at_300_k_w_per_m_k": [1.45, 1.48, 1.23], "by_temperature_w_per_m_k": {"100 K": 0.511, "150 K": 0.825, "200 K": 1.07, "250 K": 1.25, "300 K": 1.39, "400 K": 1.56, "500 K": 1.66, "600 K": 1.73}}, "dielectric_response": {"method": "Perturbation theory in r²SCAN+rVV10 by our DFT code, on a shifted 2×2×2 mesh, with the ions' part from the harmonic modes at Γ. One soft mode can dominate that part in a cell.", "known_error": "These weren't themselves checked against measurements. In 356 oxide cells both constants were a median 2% above those of a method in VASP, whose static constant erred by about 25% against measured oxides. That one was 1.6 to 1.8 times too high for five of nine films with much La or Zr, and only 0.4 to 0.6 of the four highest measured constants, those of Nb₂O₅, SrTa₂O₆, LaLuO₃ and a bismuth borate.", "electronic_dielectric_constant": 2.72, "static_dielectric_constant": 7.42, "mean_born_charges_e": {"Al": 2.82, "O": -1.79, "Si": 3.12}}, "run_times": ["r²SCAN+rVV10 relaxation, perturbation theory with a field and Allen–Feldman sums in our DFT code (102 atoms): 362 s on 16 vCPUs (AMD EPYC)."]}